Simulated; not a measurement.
{"formula": "KAuS5", "space_group": "Ibam", "property": "point defect", "of": {"defect": "K vacancy", "site": ["K", "4d", 0.5, 0, 0]}, "method": {"name": "HSE06 supercell at one k-point, with the atoms held where r²SCAN left them after a search in PBEsol, and corrected for its size", "program": "VASP 6.6.1, with our DFT code for the band gap and the permittivities, and pydefect 0.10.1 for the correction"}, "notes": ["Charges from +3 to −1 were calculated, in a supercell of 56 atoms whose images lie 10.4 Å apart. There, at one mean-value k-point, away from Γ, VASP relaxed twelve defect structures with PBEsol, and then, with r²SCAN, the best at each charge that the defect held. A relaxation stops, often at its first step in the second functional, once it is predicted to gain under 4 meV more in the first or 8 meV in the second, and that gain is counted. One that runs out of steps may have up to 50 meV left. The size correction (after Kumagai and Oba) uses a static permittivity of 5.6 to 8.1 by axis. Of two sites it is on the one that is lowest at a charge of +1, by 0.01 eV in PBEsol. Its other charges were started only there, and on another site its levels may differ.", "The remaining notes are on the crystal's structure and ground state.", "The gap in r²SCAN is typically 20 to 30% too narrow, by our tests."], "caution": "Some of these results are doubtful; see the notes after them.", "values": {"host_band_gap_eV": 2.62, "stable_charges": [0, -1], "transition_levels": [{"charges": "0/-1", "above_valence_band_eV": 0.39, "below_conduction_band_eV": 2.23}]}, "structure": {"cell": {"a": 8.463, "b": 10.869, "c": 15.601}, "sites": [["K", "4a", 0, 0, 0.25], ["K", "4d", 0.5, 0, 0], ["Au", "8g", 0, 0.3633, 0.25], ["S", "8j", 0.0669, 0.161, 0], ["S", "16k", 0.2006, 0.3608, 0.1493], ["S", "16k", 0.2086, 0.1795, 0.1072]], "relaxed_in": "r²SCAN", "starting_structure": "a measured one from the Crystallography Open Database"}, "ground_state": {"method": "r²SCAN", "program": "our DFT code", "energy_above_hull_meV_per_atom": 0, "magnetic_order": "none"}, "notes_on_the_results": {"notes": ["VASP then ran HSE06 on three of the defect's structures and on the perfect cell, with the atoms held. Those are the states that were stable in r²SCAN or might become so, and the hybrid hasn't tested any other charge. The valence-band top is the perfect cell's highest level, moved by r²SCAN's step from its k-point to the true top, and the gap of 2.6 eV is HSE06's by our DFT code. These values leave out spin–orbit coupling, which narrows the ground state's gap by 0.06 eV.", "A carrier is widely spread in the hybrid. In so small a cell its exchange with itself and the size correction then make its level too deep, so that isn't settled.", "A charge of +1 isn't counted, since its last carriers are probably the band's own, which only so small a cell holds near the defect.", "As the Fermi level rises through the gap, the defect's charge seems to go from +1 to 0, then −1. (+1/0) isn't settled, and came out 0.02 eV above the valence-band top and 2.60 eV below the conduction-band bottom. (0/−1) lies 0.39 eV above the valence-band top and 2.23 eV below the conduction-band bottom.", "Counting from the valence-band top, the study from r²SCAN's energies, in the same gap, has (0/−1) at 0.62 eV.", "At a charge of +1, its 10 nearest S (at first 3.26 to 3.73 Å away) move about 0.05 Å inwards. At a charge of 0, with one unpaired electron and 49% of the atoms' spin on four Au and two S, its 10 nearest S (at first 3.26 to 3.73 Å away) move about 0.05 Å inwards. At a charge of −1, its 10 nearest S (at first 3.26 to 3.73 Å away) move about 0.05 Å inwards.", "At a charge of +1 a carrier has a wide orbital, which in so small a cell gains up to 0.09 eV too much by exchange with itself, so it may be bound that much less.", "HSE06 often makes so wide a gap too narrow, by a few tenths of an eV or, in the widest, by over 2 eV, so levels may lie further from one edge or both than is given, and one just inside the true gap may be missed."], "on_the_method": {"known_error": "This sort of defect wasn't checked systematically, but donors' levels deeper than 0.1 eV were 0.3 eV from measured ones on average, and anion vacancies' 0.5 eV."}}, "run_times": {"this_property": ["Our DFT code, r²SCAN single point (28 atoms, 16 k-points): 8 s on 4 vCPUs (AMD EPYC).", "Our DFT code, HSE06 single point (28 atoms, 16 k-points): 84 s on 32 vCPUs (Intel Xeon).", "Our DFT code, r²SCAN single point with band energies (28 atoms, 36 k-points, bands at 4 k-points): 13 s on 16 vCPUs (Intel Xeon).", "Our DFT code, r²SCAN DFPT Γ-point phonons, permittivity and Born charges with their ground state (28 atoms, 24 k-points, further k-points of its own for the field's response): 2.3 min on 16 vCPUs (AMD EPYC).", "pydefect, finite-size charge corrections, 16 runs: 2 to 3 s each on 4 vCPUs, summing to 36 s.", "Its runs, timed or not, include those on the perfect crystal, and the semilocal search for the defect's structures."]}}